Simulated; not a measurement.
{"formula": "Sr2FeRuO6", "space_group": "C2/m", "property": "surface energy and band edges", "of": {"face": "(2 0 -1)", "terminations": ["SrO2, with O at 0.26 Å beneath it as cut", "Fe, with O at 0.99 Å beneath it as cut"]}, "method": {"name": "r²SCAN+U (U = 2.5 eV on Fe) on a slab", "program": "dft"}, "notes": ["The cut breaks 22.5 Sr–O (2.60 to 3.04 Å) and 11.3 Fe–O (1.98 to 2.01 Å) bonds per nm², for the two new faces together.", "The slab's two sides differ, so its energy and stress are their means, and any pair of numbers is in the order of the terminations.", "With a U, the d or f electrons at a face may have several states, and no other was sought.", "The slab is bare and stoichiometric. A learned potential (PET-OMat) chose its cut.", "The remaining notes are on the crystal's structure and ground state.", "r²SCAN+U can choose the wrong magnetic order, or give one to a crystal that really has none."], "caution": "Some of these results are doubtful; see the notes after them.", "structure": {"cell": {"a": 9.604, "b": 5.537, "c": 5.577, "beta": 125.46}, "sites": [["Sr", "4i", 0.2498, 0, 0.7485], ["Fe", "2a", 0, 0, 0], ["Ru", "2d", 0, 0.5, 0.5], ["O", "4i", 0.2532, 0, 0.2094], ["O", "8j", 0.0226, 0.2526, 0.2765]], "relaxed_in": "r²SCAN+U (U = 2.5 eV on Fe)", "starting_structure": "a calculated one from the Alexandria database", "slab": {"atoms": 100, "thickness_A": 22.7, "surface_cell": {"a": 5.55, "b": 9.59, "gamma": 90.1}}}, "values": {"mean_surface_energy_J_per_m2": null, "ionisation_energy_eV": null, "electron_affinity_eV": null}, "ground_state": {"method": "r²SCAN+U", "program": "dft", "energy_above_hull_meV_per_atom": 0, "magnetic_order": "antiferromagnetic"}, "notes_on_the_results": {"notes": ["As cut, the slab has an electric field inside, from a polar cut or from charge that passes between its sides, and it wasn't relaxed. Another termination of this face needn't have one. Such a field tilts a slab's levels, and makes its energy depend on its thickness. So its figures are unreliable, and none is given as a value.", "The remaining notes are on the crystal's structure and ground state.", "In its magnetic order, a distortion strains the crystal by up to 0.2% and shifts atoms by up to 0.06 Å, which is averaged out in the structure that is given.", "The crystal has moments on Ru, which has no U, and in our tests on such compounds the gap in r²SCAN+U was typically a third of HSE06's.", "The ground state leaves out spin–orbit coupling, which is strong on Ru, and can change or remove the moments, and with them the order and any gap."], "on_the_method": {"known_error": "None applies, since it gives no value."}}, "run_times": {"this_property": ["The learned potential PET-OMat, first guess at the structure, which DFT may not use (20 atoms): 10 s on 4 vCPUs (AMD EPYC).", "The learned potential PET-OMat, screening and relaxations of candidate slabs, 4 runs: from 66 s (at most 96 atoms, 1 face) to 4.3 min (at most 200 atoms, 1 face) on 16 vCPUs, summing to 11 min.", "r²SCAN+U single point, 28 runs (spin-polarised): from 26 s (20 atoms, 72 k-points) to 50 min (100 atoms, 60 k-points, cell with vacuum) on 16 vCPUs, summing to 5.9 h.", "r²SCAN+U single point, 2 runs (100 atoms, 60 k-points, spin-polarised, cell with vacuum): 21 to 29 min each on 32 vCPUs (Intel Xeon).", "r²SCAN+U relaxation in a fixed cell, 12 runs (spin-polarised, cell with vacuum): from 2.2 min (60 atoms, 6 k-points, 10 steps) to 53 min (100 atoms, 28 k-points, 18 steps) on 16 vCPUs (Intel Xeon), summing to 2.7 h.", "HSE06 single point (20 atoms, 32 k-points, spin-polarised): 62 s on 16 vCPUs (AMD EPYC).", "r²SCAN+U single point with band energies, 3 runs (spin-polarised): from 17 s (20 atoms, 32 k-points, bands at 1 k-point) to 26 min (100 atoms, 60 k-points, bands at 22 k-points, cell with vacuum) on 16 vCPUs (Intel Xeon), summing to 47 min.", "HSE06 single point, 4 runs (60 atoms, 12 k-points, spin-polarised, cell with vacuum): 11 to 25 min each on 16 vCPUs, summing to 67 min.", "Together these used 198 vCPU-hours.", "These runs were for 6 cuts of its faces together."]}}